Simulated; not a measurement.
{"formula": "Ba2AmTaO6", "space_group": "R-3", "property": "magnetic ground state among collinear orders", "method": {"name": "r²SCAN", "program": "dft", "known_error": "On compounds of Ce, Yb and the actinides in our tests, it told rightly whether a magnet has a net moment or is an antiferromagnet in 29 of 41, and gave moments to 30 of 43 that have no magnetic order."}, "notes": ["The moments are spins alone, and a site's is that within a sphere whose radius is about 0.4 of its atom's shortest bond.", "The values with spin–orbit coupling rest on a further run, with no atom moved and the spins started along c. All the others leave it out.", "Nearly all the compounds of Am from which the hull is built are copies of like elements' compounds, so a missing competing phase is likelier than usual.", "A partly filled 5f shell has several states in r²SCAN, and a calculation can end in one that is up to 0.1 eV per atom above the lowest, with another gap and another ranking of the magnetic orders. In our tests against measurement, r²SCAN bound trivalent americium too weakly, by about 0.8 eV for each Am atom, and tetravalent by 0.4. So it can make americium divalent where it really isn't.", "The moments on americium are the spins alone, without the orbital moment. In trivalent americium, the usual kind, the orbital moment cancels the spin, so americium may really have no moment.", "r²SCAN puts the filled 5f levels of americium too high and the empty ones too low, so the real gap may be much wider than r²SCAN's, as it was by 1.5 to 2 eV in our tests of three dioxides.", "The ground state's two gaps alone don't show whether spin–orbit coupling has inverted the bands.", "With spin–orbit coupling a gap in r²SCAN is usually too narrow, unless the bands are inverted, so it needn't be nearer the real one than the gap without."], "caution": "Some of these results are doubtful; see the notes after them.", "values": {"magnetic_order": "ferromagnetic", "kind_of_order_is_decided_in_this_method": false, "net_moment_μB_per_formula_unit": 6.0, "magnetisation_T": 0.45, "site_moments_μB": {"Am": 5.36}, "with_spin_orbit": {"sizes_of_spin_moments_μB": {"Am": 5.16}, "net_spin_moment_μB_per_formula_unit": 5.82}, "without_it_on_the_same_k_points": {"sizes_of_spin_moments_μB": {"Am": 5.36}, "net_spin_moment_μB_per_formula_unit": 6.0}, "list_of_orders": [{"order": "parallel spins", "energy_meV_per_magnetic_atom": 0}, {"order": "spins opposed in 2/3 of the Am–Am pairs at 6.01 Å", "energy_meV_per_magnetic_atom": 0.4}, {"order": "spins opposed in 1/3 of the Am–Am pairs at 6.01 Å", "energy_meV_per_magnetic_atom": 2.2}, {"order": "spins opposed in all of the Am–Am pairs at 6.01 Å", "energy_meV_per_magnetic_atom": 3.0}]}, "structure": {"cell": {"a": 6.101, "c": 14.606}, "sites": [["Ba", "6c", 0, 0, 0.2521], ["Am", "3a", 0, 0, 0], ["Ta", "3b", 0, 0, 0.5], ["O", "18f", 0.0298, 0.4643, 0.2457]], "relaxed_in": "r²SCAN", "starting_structure": "a guess, made by putting other elements into another crystal's structure, with its cell estimated from like compounds, by learned potentials and a fit to DFT's volumes"}, "ground_state": {"method": "r²SCAN", "program": "dft", "energy_above_hull_meV_per_atom": 0}, "notes_on_the_results": {"notes": ["By their coarse meshes of k-points, the list's energies can be several meV off.", "The magnetic order is undecided, since the lowest states are too close to rank with confidence. One of them has opposed spins and no net moment, and the values are for another.", "This is the lowest state found from four collinear starts. The list's distances and energies, per Am, are from rougher runs with fewer k-points, on the structure relaxed from parallel spins. With the full k-points, and relaxed only where that promised a gain, the best other state lies 0.4 meV per Am higher. In the rougher runs, an opposed order at +3.0 meV per Am has a gap in r²SCAN that is 0.22 eV wider than parallel spins'."]}}